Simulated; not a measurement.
{"formula": "SrPdAu2Ge", "space_group": "Imm2", "property": "relaxed structure and formation energy", "method": {"name": "r²SCAN", "program": "dft", "known_error": "On alloys and other crystals with few anions or none in our tests, it missed measured formation enthalpies by 0.05 eV per atom and volumes by 1.5% on average. Its competing phases and elements may have used any of our builds. Put on one zero, their energies agreed within 0.13 meV per atom in nine of ten, but about one magnetic run in fifty ended in another state."}, "notes": ["The values with spin–orbit coupling rest on a further run, with no atom moved. All the others leave it out.", "The hull is built from a list of measured and predicted phases of these elements, in the same method. Most of those were relaxed by a learned potential and then loosely by DFT, which in a few left the potential's cell as it was.", "In our tests the cohesive energies of 22 transition metals missed by 0.4 eV per atom on average, and a compound carries its elements' errors in proportion.", "The states at the Fermi level are averaged over about 0.1 eV.", "A label such as Au1 counts that element's sites, in the structure's order.", "The formation energy is relative to fcc Sr (ferromagnetic in r²SCAN, unlike the real metal; the moments lower that metal by about 8 meV per Sr atom), fcc Pd (ferromagnetic in r²SCAN, unlike the real metal; the moments lower that metal by about 10 meV per Pd atom), fcc Au and diamond Ge.", "Our list of phases has no other structure of this formula, so none was compared."], "values": {"formation_energy_eV_per_atom": -0.587, "energy_above_hull_meV_per_atom": 62, "cohesive_energy_eV_per_atom": 3.91, "band_gap_eV": 0.0, "states_at_fermi_level_per_eV_per_atom": 0.4, "unenhanced_sommerfeld_coefficient_mJ_per_K2_per_mol_of_atoms": 0.95, "density_g_per_cm3": 10.43, "volume_Å3_per_atom": 21.03, "magnetic_order": "none", "formation_energy_with_spin_orbit_eV_per_atom": -0.594, "band_gap_with_spin_orbit_eV": 0.0, "states_at_fermi_level_with_spin_orbit_per_eV_per_atom": 0.42, "dimensions_of_bonding": 3, "is_polar": true, "nearest_neighbours_Å": {"Pd–Ge": 2.48, "Au–Ge": 2.52, "Sr–Au": 3.25}, "neighbours": {"Sr": "8 Au (4 at 3.25, 2 at 3.42 and 2 at 3.67 Å), 4 Ge at 3.39 Å and 4 Pd at 3.54 Å", "Pd": "2 Ge at 2.48 Å (116° apart), 6 Au (2 at 2.85 and 4 at 3.07 Å) and 4 Sr at 3.54 Å", "Au1": "1 Ge at 2.52 Å, 2 Au at 2.80 Å, 2 Pd at 2.85 Å and 4 Sr at 3.25 Å", "Au2": "2 Ge at 2.54 Å (122° apart), 2 Au at 2.80 Å, 4 Pd at 3.07 Å and 4 Sr (2 at 3.42 and 2 at 3.67 Å)", "Ge": "2 Pd at 2.48 Å, 3 Au (1 at 2.52 and 2 at 2.54 Å) and 4 Sr at 3.39 Å"}, "lowest_mixture_of_other_formulas": [{"formula": "SrPd6Ge4", "space_group": "P-6m2", "share_of_atoms": 0.367, "formation_energy_eV_per_atom": -0.617, "structure_is_from": "Alexandria"}, {"formula": "SrAu3Ge", "space_group": "P4/nmm", "share_of_atoms": 0.333, "formation_energy_eV_per_atom": -0.554, "structure_is_from": "the Materials Project"}, {"formula": "SrAu2", "space_group": "Imma", "share_of_atoms": 0.3, "formation_energy_eV_per_atom": -0.793, "structure_is_from": "the Materials Project"}], "energy_above_that_mixture_meV_per_atom": 62}, "structure": {"cell": {"a": 4.22, "b": 4.448, "c": 11.206}, "sites": [["Sr", "2a", 0, 0, 0], ["Pd", "2b", 0, 0.5, 0.2462], ["Au", "2a", 0, 0, 0.4047], ["Au", "2b", 0, 0.5, 0.7399], ["Ge", "2a", 0, 0, 0.6297]], "relaxed_in": "r²SCAN", "before_relaxation": {"source": "a calculated one from the Alexandria database", "space_group": "Imm2", "cell": {"a": 4.306, "b": 4.463, "c": 11.286}, "sites": [["Sr", "2a", 0, 0, 0], ["Pd", "2b", 0, 0.5, 0.2433], ["Au", "2a", 0, 0, 0.4044], ["Au", "2b", 0, 0.5, 0.7419], ["Ge", "2a", 0, 0, 0.629]]}}, "notes_on_the_results": {"notes": ["DFT reaches this structure both by itself and after a learned potential has taken the relaxation's first steps. No distortion of lower symmetry was looked for, except any that an order of spins or orbitals brings, so the crystal may be unstable against one.", "No lower state came from starting with parallel or opposed spins."]}, "run_times": {"relaxation_and_ground_state": ["The learned potential PET-MAD, first guess at the structure, which DFT may not use (5 atoms): 13 s on 4 vCPUs (AMD EPYC).", "r²SCAN single point, 11 runs: from 9 s (5 atoms, 432 k-points, light settings) to 32 s (5 atoms, 864 k-points) on 4 vCPUs (Intel Xeon), summing to 3.6 min.", "r²SCAN single point, 3 runs (10 atoms, spin-polarised, light settings): from 25 s (216 k-points) to 37 s (256 k-points) on 16 vCPUs (Intel Xeon), summing to 88 s.", "r²SCAN relaxation, 3 runs (5 atoms): from 16 s (144 k-points, 5 steps) to 55 s (432 k-points, 9 steps) on 4 vCPUs (Intel Xeon), summing to 2.0 min.", "r²SCAN relaxation (5 atoms, 864 k-points, 5 steps): 27 s on 16 vCPUs (Intel Xeon).", "r²SCAN single point with band energies (5 atoms, 480 k-points, bands at 327 k-points): 31 s on 4 vCPUs (Intel Xeon).", "r²SCAN single point with density of states (5 atoms, 243 k-points, 1,944-point k-mesh for the density of states): 13 s on 4 vCPUs (Intel Xeon).", "r²SCAN+SOC single point with density of states (5 atoms, 243 k-points, 1,944-point k-mesh for the density of states): 49 s on 16 vCPUs (Intel Xeon).", "Together these used 70 vCPU-minutes."]}}